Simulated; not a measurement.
{"material": "amorphous Si₄₀As₂₄Se₃₆", "family": "infrared chalcogenide glasses", "design": {"base": "Se", "second": "Si", "second_percent": 40, "third": "As", "third_percent": 24, "fourth": null, "fourth_percent": 0}, "nominal_atomic_percent": {"As": 24.0, "Se": 36.0, "Si": 40.0}, "method": "One cell of this glass, which learned potentials quenched from the melt and DFT then relaxed. One cell's values scatter about the glass's. The melts were cooled under a load, which was chosen to bring six trial glasses near their measured densities. So fast a quench leaves more disorder than a real glass has, and the composition may really crystallise or unmix. VASP then calculated the cells in r²SCAN+rVV10 at one k-point, without spin. A cell counts as relaxed if no force is over 0.15 eV/Å. A learned potential proposes how the ions follow a strain or a field, and directions in which it slides are pinned. That can leave one cell's modulus a fifth too high. The moduli are Voigt's averages, an upper bound. Neighbours are counted within 0.4 Å of the sum of their covalent radii but not across four-membered rings, and their means are over the atoms. The mean bond length averages each kind of bond's median. The formation energy is from the elements' crystals and molecules, whose runs had their own cutoff and k-meshes, with no correction. The electrons' responses are plain r²SCAN's. The spectrum is of independent electrons on a finer mesh, with the empty bands raised by HSE06's shift. Tauc's line is fitted where α is 100,000 to 400,000 per cm. The index is at 1550 nm, from that spectrum alone. The index leaves out the defects' absorption, below the Tauc gap or under 0.25 eV in r²SCAN. A nearly gapless cell's index can be a fifth from the others'.", "check_against_measurements": {"summary": "Against measurements on chalcogenide films and glasses, this method's mean error, and its root-mean-square error in a change, were: density 3% low and 4% (32 cases, and 1 with no value); Young's modulus 14% low and 20% (32 cases); index 7% high and 11% (18 cases); dielectric constant κ 4% high and 24% (8 cases, and 2 with no value); Tauc gap 22% low and 29% (27 cases). Over amorphous materials of all sorts, they were 1% high and 2% for 50 bond lengths, and 1% high and 13% for 53 coordination numbers. Between like materials the Tauc gap did no better than predicting no change. There were too few cases to judge dielectric constant κ. No formation energy or thermal conductivity was compared.", "properties": {"density": {"bar": "met", "least_change_taken_as_resolved": "10%"}, "Young's modulus": {"bar": "missed, with an error in a change of 20%, against a bar of 13% and 44% for predicting no change", "least_change_taken_as_resolved": "22%"}, "refractive index": {"bar": "missed, with an error in a change of 11%, against a bar of 3.5% and 22% for predicting no change", "least_change_taken_as_resolved": "13%"}, "mean bond length": {"bar": "missed, with an error in a change of 2.7% among films, against a bar of 2% and 22% for predicting no change", "least_change_taken_as_resolved": "4%"}, "mean coordination number": {"bar": "missed, with an error in a change of 13% (15% among films), against a bar of 10% and 69% for predicting no change", "least_change_taken_as_resolved": "17%"}}, "failed": {"Tauc gap, between like materials": "an error in a change of 29%, against a bar of 9% and 24% for predicting no change"}}, "atoms_in_the_cell": {"As": 24, "Se": 36, "Si": 40}, "density_g_per_cm3": 3.632, "youngs_modulus_gpa": 34.211, "mean_coordination": 3.0, "mean_bond_length_angstrom": 2.355, "formation_energy_ev_per_atom": -0.136, "static_dielectric_constant": 9.801, "refractive_index": 2.841, "tauc_gap_ev": 1.564, "bulk_modulus_gpa": 23.811, "shear_modulus_gpa": 13.57, "electronic_dielectric_constant": 7.968, "hse06_gap_between_levels_at_gamma_ev": 1.041, "failures": [], "structure_from_the_learned_potential": {"cubic_cell_side_angstrom": 13.742, "positions_angstrom": {"As": [[7.701, 12.162, 0.216], [13.729, 5.473, 5.032], [1.816, 10.984, 5.381], [1.808, 6.862, 4.028], [3.334, 10.73, 8.238], [6.072, 1.318, 2.674], [11.265, 2.337, 4.988], [0.061, 6.342, 0.978], [0.149, 8.406, 7.221], [6.001, 3.734, 9.376], [4.096, 4.158, 10.961], [7.103, 8.267, 12.922], [10.006, 0.373, 8.232], [3.075, 6.983, 0.346], [8.175, 3.93, 0.163], [5.917, 5.845, 7.976], [12.491, 8.971, 9.19], [4.715, 7.714, 10.503], [1.408, 1.08, 9.52], [13.053, 11.33, 8.621], [3.705, 6.822, 8.464], [13.088, 13.064, 3.999], [2.495, 10.239, 11.844], [13.246, 10.562, 6.233]], "Se": [[10.451, 6.822, 6.743], [0.923, 9.911, 1.628], [10.017, 11.455, 10.66], [3.092, 13.345, 10.405], [10.873, 11.371, 1.654], [4.753, 13.012, 5.543], [7.744, 1.875, 5.722], [9.631, 1.303, 11.533], [11.963, 8.61, 3.786], [9.741, 10.53, 6.881], [10.639, 8.442, 0.162], [2.58, 13.379, 2.376], [1.449, 0.122, 7.292], [0.899, 6.887, 11.023], [11.412, 0.3, 6.31], [5.296, 5.01, 5.799], [6.877, 12.793, 8.268], [3.226, 2.263, 4.649], [0.336, 2.817, 2.407], [4.799, 2.031, 8.023], [13.016, 12.29, 12.372], [6.259, 11.097, 10.942], [5.921, 5.618, 2.285], [3.968, 3.205, 0.804], [8.089, 9.196, 2.883], [9.326, 5.403, 3.674], [1.819, 3.871, 7.44], [12.173, 3.297, 9.542], [0.755, 3.734, 12.557], [11.158, 5.626, 11.98], [8.706, 8.003, 9.514], [5.95, 5.13, 12.214], [6.349, 1.245, 12.458], [6.22, 9.459, 6.547], [4.328, 9.218, 3.426], [8.106, 12.268, 4.239]], "Si": [[10.078, 2.888, 1.192], [11.489, 6.336, 0.384], [12.322, 3.664, 11.822], [5.321, 11.468, 7.172], [4.261, 10.002, 10.293], [6.199, 0.554, 6.723], [11.35, 1.198, 10.018], [4.057, 8.749, 7.073], [8.614, 9.675, 11.101], [6.212, 10.454, 13.182], [10.701, 11.832, 8.503], [10.371, 8.692, 8.096], [3.806, 3.469, 6.429], [6.192, 3.347, 1.41], [2.731, 8.813, 5.09], [10.249, 1.394, 2.977], [3.753, 12.933, 0.436], [3.193, 9.112, 1.441], [13.34, 0.305, 10.902], [12.673, 0.352, 0.067], [4.303, 2.286, 12.464], [8.126, 0.749, 3.712], [5.407, 6.726, 0.09], [8.197, 5.763, 1.739], [3.939, 10.679, 13.653], [5.966, 0.018, 0.653], [1.373, 2.028, 6.042], [0.65, 1.434, 12.706], [1.205, 11.779, 3.246], [12.406, 7.336, 5.677], [13.468, 1.725, 4.343], [10.921, 4.838, 2.114], [13.129, 4.883, 2.807], [0.123, 7.926, 2.74], [2.667, 7.825, 11.818], [11.174, 2.001, 13.058], [8.56, 7.982, 1.004], [2.804, 0.536, 12.48], [8.644, 11.325, 2.239], [11.712, 13.458, 2.146]]}}, "structure_relaxed_by_dft": {"cubic_cell_side_angstrom": 13.813, "positions_angstrom": {"As": [[7.737, 12.379, 0.202], [0.019, 5.564, 5.035], [1.752, 11.037, 5.4], [1.815, 6.933, 3.994], [3.447, 10.79, 8.248], [6.141, 1.387, 2.676], [11.332, 2.271, 5.018], [0.051, 6.402, 0.99], [0.122, 8.476, 7.251], [5.982, 3.916, 9.634], [4.006, 4.112, 10.817], [7.052, 8.454, 13.1], [10.085, 0.326, 8.304], [3.147, 7.158, 0.473], [8.146, 3.999, 0.181], [5.795, 5.864, 8.113], [12.587, 8.987, 9.291], [4.745, 7.709, 10.555], [1.499, 1.067, 9.496], [13.136, 11.359, 8.717], [3.572, 6.834, 8.578], [13.133, 13.124, 3.961], [2.573, 10.308, 11.886], [13.261, 10.638, 6.279]], "Se": [[10.516, 6.874, 6.76], [0.904, 10.023, 1.603], [10.138, 11.367, 10.811], [3.124, 13.408, 10.517], [10.937, 11.465, 1.562], [4.83, 12.744, 5.29], [7.706, 1.781, 5.718], [9.742, 1.229, 11.558], [12.064, 8.761, 3.842], [9.79, 10.561, 7.037], [10.683, 8.493, 0.121], [2.481, 13.506, 2.321], [1.284, 0.017, 7.335], [0.906, 7.03, 11.266], [11.386, 0.178, 6.291], [5.215, 4.923, 5.934], [6.994, 12.668, 8.01], [3.29, 2.1, 4.671], [0.308, 2.829, 2.407], [4.9, 1.689, 7.989], [13.166, 12.397, 12.412], [6.309, 11.174, 10.941], [6.009, 5.68, 2.557], [3.98, 3.219, 0.835], [8.193, 9.31, 2.866], [9.414, 5.453, 3.651], [1.839, 3.715, 7.404], [12.217, 3.322, 9.626], [0.723, 3.8, 12.635], [11.23, 5.69, 12.026], [8.785, 7.982, 9.615], [5.898, 5.41, 12.621], [6.385, 1.349, 12.506], [6.179, 9.224, 6.528], [4.296, 9.415, 3.484], [8.297, 12.355, 4.199]], "Si": [[10.096, 2.91, 1.181], [11.542, 6.384, 0.369], [12.355, 3.707, 11.909], [5.417, 11.334, 7.03], [4.349, 10.023, 10.317], [6.089, 0.366, 6.556], [11.478, 1.179, 10.055], [3.986, 8.722, 7.143], [8.642, 9.654, 11.18], [6.268, 10.676, 13.234], [10.791, 11.86, 8.649], [10.453, 8.697, 8.191], [3.915, 3.203, 6.542], [6.191, 3.476, 1.482], [2.692, 8.865, 5.132], [10.322, 1.409, 2.969], [3.765, 13.103, 0.437], [3.224, 9.302, 1.469], [13.491, 0.333, 10.917], [12.752, 0.391, 0.029], [4.352, 2.442, 12.484], [8.189, 0.771, 3.702], [5.49, 6.912, 0.391], [8.209, 5.831, 1.751], [3.974, 10.853, 13.703], [5.984, 0.15, 0.648], [1.423, 1.907, 6.02], [0.667, 1.495, 12.756], [1.201, 11.84, 3.238], [12.469, 7.405, 5.696], [13.55, 1.681, 4.338], [10.978, 4.857, 2.084], [13.189, 4.919, 2.805], [0.114, 8.024, 2.734], [2.757, 7.903, 11.98], [11.211, 2.024, 13.122], [8.603, 8.056, 0.996], [2.859, 0.65, 12.544], [8.707, 11.44, 2.178], [11.775, 13.546, 2.086]]}}, "run_times": ["melt and quench on a learned NEP in LAMMPS, and an anneal on PET-MAD-S 1.6, 6 runs (100 atoms): 1,174 to 1,411 s each on 4 vCPUs (AMD EPYC).", "r²SCAN+rVV10 relaxation in VASP, 6 runs (100 atoms): 239 to 1,836 s each on 16 vCPUs (AMD EPYC, Intel Xeon).", "r²SCAN response to a field in VASP, 4 runs (100 atoms): 1,547 to 1,639 s each on 16 vCPUs (AMD EPYC).", "r²SCAN+rVV10 force constants in VASP, 4 runs (100 atoms): 443 to 770 s each on 16 vCPUs (AMD EPYC, Intel Xeon).", "r²SCAN+rVV10 elastic constants in VASP, 6 runs (100 atoms): 708 to 1,262 s each on 16 vCPUs (AMD EPYC, Intel Xeon).", "HSE06 levels in VASP, 4 runs (100 atoms): 86 to 174 s each on 16 vCPUs (AMD EPYC, Intel Xeon).", "r²SCAN optical spectrum in VASP, 4 runs (100 atoms): 341 to 521 s each on 16 vCPUs (AMD EPYC, Intel Xeon)."]}